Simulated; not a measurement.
{"subject": "Diffusion of Ir along the Σ11 (113)[1-10] symmetric tilt boundary of Cu (fcc)", "series": ["Solutes and the host's own atoms diffusing along the Σ11 (113)[1-10] symmetric tilt boundary of Cu (fcc), in which the moving element changes", "Diffusion of Ir along grain boundaries of Cu (fcc), in which the boundary changes", "Diffusion of Ir along the Σ11 (113)[1-10] symmetric tilt boundary of metals, in which the host changes"], "method": "Plane-wave PAW r²SCAN, at a cutoff of 570 eV, with no spin–orbit coupling, zero-point energy, tunnelling or entropy. The periodic cell has 176 sites and one defect, 9.8 Å from its images. Its size is fixed, as are the atoms at its second boundary, 12.0 Å away. The perfect crystal's cell has 108 sites, and meshes that are about as dense. A learned potential proposed the defect's forms and the hops between them, some of several atoms at once, within about 4.5 Å of the boundary. An optimiser of ours then relaxed on r²SCAN's forces the forms that might be lowest, and the forms and saddles of the lowest routes, aiming at 0.03 eV/Å, on 4 k-points and with a Gaussian smearing of 0.25 eV. Those runs had no spin. It passed by those of the host's hops that the potential, corrected by the case's DFT results, put about 0.3 eV or more under their route's top. Hops in which atoms pass from site to site in a ring round the cell were left out. Each relaxed hop was traced from end to end, in steps that move no atom by more than about 1 Å, so a short one may have no points but its ends and its top. No frequencies were calculated. Each energy is a single point on 30 k-points, with a search for lower electronic states, extrapolated from a smearing of 0.15 eV. There the program solves a few k-points and interpolates to the rest, and the search's trials take a coarser mesh. The other methods are such single points on r²SCAN's deciding structures, on 30 k-points, scaled to their own volume of Cu: PBEsol (360 eV, lengths × 0.9964) and RPBE (360 eV, lengths × 1.0269). Lengths, charges and moments are r²SCAN's. A route is a chain of hops that carries Ir on without end, at least partly along the named direction, and its migration barrier is its highest point over that defect's lowest form. A guest and its vacancy or extra atom travel together, within about half the cell's width, so routes on which they part are left out. Each activation energy counts from the lowest state in its own cell, so where the boundary binds the mover it can have a higher one than the crystal and still carry more. An activation energy adds the cost of forming that defect from the lowest state of Ir in the same cell, with the host's atoms taken from or given to the perfect crystal.", "known_errors": "In random cases without a gap, a second search, twice as hard and on another potential, changed the easiest direction's value by 0.03 eV on average (2% of the mean value), and by over 0.1 eV in 4 of 32, and the other direction's by 0.02 eV on average (1% of the mean value), and by over 0.1 eV in 3 of 32. In tests, mostly of metals' grain boundaries, a new search in a cell of about twice the area changed the easiest direction's value by 0.15 eV on average (8% of the mean value), and by over 0.1 eV in 7 of 12, and the other direction's by 0.13 eV on average (6% of the mean value), and by over 0.1 eV in 3 of 11. One ordered boundary or interface at 0 K isn't a real one, which is more disordered and has many routes.", "lab_check": "This sort missed its lab check, of activation energies in metals. Differences between guests in one metal were off by 0.41 eV, or 148% of their measured size. Differences between metals' self-diffusion were off by 0.50 eV, or 54% of their measured size. Most guests' measurements are of the triple product, which includes segregation, and were compared with the route's top over the guest in the perfect crystal. The median of three of our higher-energy boundaries stood for a polycrystal. Each was taken in its easiest direction, though a real polycrystal needs the harder ones too.", "clean_boundary": {"method": "r²SCAN", "crystal": "fcc", "sigma": 11, "disorientation_deg": 50.48, "energy_J_m2": 0.348, "excess_volume_A": 0.14, "work_of_separation_J_m2": 3.36, "roomiest_hole_radius_A": 1.92, "roomiest_hole_radius_in_the_bulk_A": 1.79, "repeat_in_coincidence_cells": 1, "found_by": "A search of 2,376 trials on interatomic potentials, ranked by the learned PET-MAD, varied the grains' slide, the boundary's number of atoms and its repeat, at the crystal's composition. r²SCAN relaxed the lowest candidates, and this is the lowest of those that ended soundly, or the simplest that ties with it."}, "in_the_perfect_crystal": [{"defect": "Ir on a site", "searched": {"PET-MAD": {"starts": 5, "forms": 1}, "r²SCAN": {"forms": 1}}, "forms": [{"form": "A", "Ir": {"neighbours_A": {"Cu": [2.56, 2.56, 2.56, 2.56, 2.56, 2.56, 2.56, 2.56, 2.56, 2.56, 2.56, 2.56]}, "next_atom_beyond_those_A": 3.58, "Voronoi_volume_A3": 11.9, "from_the_nearest_Cu_site_A": 0.0, "Bader_charge_e": -0.68}, "over_the_lowest_form_eV": {"r²SCAN": 0.0}}], "lowest_form_over_the_lowest_state_of_Ir_here_eV": {"r²SCAN": 0.0, "PBEsol": 0.0, "RPBE": 0.0}}, {"defect": "Ir in place of Cu, with one Cu vacancy", "searched": {"PET-MAD": {"starts": 20, "forms": 6, "paths": 9}, "r²SCAN": {"forms": 6, "paths": 1}}, "forms": [{"form": "A", "Ir": {"neighbours_A": {"Cu": [2.55, 2.55, 2.55, 2.55, 2.56, 2.56, 2.56, 2.56, 2.56, 2.57, 2.57, 2.57]}, "next_atom_beyond_those_A": 3.58, "Voronoi_volume_A3": 11.8, "from_the_nearest_Cu_site_A": 0.01, "Bader_charge_e": -0.69}, "emptiest_Cu_site_before_it_was_emptied": {"neighbours_A": {"Cu": [2.53, 2.53, 2.53, 2.53, 2.53, 2.53, 2.53, 2.53, 2.53, 2.53, 2.53, 2.53]}, "next_atom_beyond_those_A": 3.58, "Voronoi_volume_A3": 11.4}, "nearest_atom_to_that_site_now_A": 2.49, "Ir_to_that_A": 3.56, "over_the_lowest_form_eV": {"r²SCAN": 0.0}}, {"form": "B", "Ir": {"neighbours_A": {"Cu": [2.56, 2.56, 2.56, 2.56, 2.56, 2.56, 2.56, 2.56, 2.57, 2.57, 2.57, 2.57]}, "next_atom_beyond_those_A": 3.58, "Voronoi_volume_A3": 11.9, "from_the_nearest_Cu_site_A": 0.01, "Bader_charge_e": -0.68}, "emptiest_Cu_site_before_it_was_emptied": {"neighbours_A": {"Cu": [2.53, 2.53, 2.53, 2.53, 2.53, 2.53, 2.53, 2.53, 2.53, 2.53, 2.53, 2.53]}, "next_atom_beyond_those_A": 3.58, "Voronoi_volume_A3": 11.4}, "nearest_atom_to_that_site_now_A": 2.48, "Ir_to_that_A": 6.68, "over_the_lowest_form_eV": {"r²SCAN": 0.03}}, {"form": "C", "Ir": {"neighbours_A": {"Cu": [2.55, 2.55, 2.56, 2.56, 2.56, 2.56, 2.56, 2.56, 2.56, 2.56, 2.57, 2.57]}, "next_atom_beyond_those_A": 3.57, "Voronoi_volume_A3": 11.9, "from_the_nearest_Cu_site_A": 0.01, "Bader_charge_e": -0.68}, "emptiest_Cu_site_before_it_was_emptied": {"neighbours_A": {"Cu": [2.53, 2.53, 2.53, 2.53, 2.53, 2.53, 2.53, 2.53, 2.53, 2.53, 2.53, 2.53]}, "next_atom_beyond_those_A": 3.58, "Voronoi_volume_A3": 11.4}, "nearest_atom_to_that_site_now_A": 2.49, "Ir_to_that_A": 5.65, "over_the_lowest_form_eV": {"r²SCAN": 0.07}}, {"form": "D", "Ir": {"neighbours_A": {"Cu": [2.52, 2.53, 2.53, 2.53, 2.55, 2.55, 2.57, 2.57, 2.58, 2.58, 2.58]}, "next_atom_beyond_those_A": 3.52, "Voronoi_volume_A3": 12.7, "from_the_nearest_Cu_site_A": 0.05, "Bader_charge_e": -0.65}, "emptiest_Cu_site_before_it_was_emptied": {"neighbours_A": {"Cu": [2.53, 2.53, 2.53, 2.53, 2.53, 2.53, 2.53, 2.53, 2.53, 2.53, 2.53, 2.53]}, "next_atom_beyond_those_A": 3.58, "Voronoi_volume_A3": 11.4}, "nearest_atom_to_that_site_now_A": 2.48, "Ir_to_that_A": 2.48, "over_the_lowest_form_eV": {"r²SCAN": 0.12}}], "lowest_form_over_the_lowest_state_of_Ir_here_eV": {"r²SCAN": 1.1, "PBEsol": 1.21, "RPBE": 0.95}, "main_hops": [{"hop": 1, "between_forms": ["D", "D"], "atoms_that_move_A": [["Ir", 2.44]], "Ir_at_the_top": {"neighbours_A": {"Cu": [2.41, 2.42, 2.42, 2.42, 2.71, 2.71, 2.71, 2.71]}, "next_atom_beyond_those_A": 3.29, "Voronoi_volume_A3": 14.8, "Bader_charge_e": -0.54}, "top_over_its_two_ends_eV": {"r²SCAN": [1.42, 1.42]}, "top_over_the_lowest_form_eV": {"r²SCAN": 1.53}}], "lowest_route_in_any_direction": {"hops_in_a_repeat": 4, "repeat_A": 2.53, "highest_hop": 1, "migration_barrier_eV": {"r²SCAN": 1.53, "PBEsol": 1.52, "RPBE": 1.41}}}, {"defect": "Ir as an interstitial, or on a site beside an interstitial Cu atom", "not_calculated": "The learned potential put this defect's forms, and any routes that it found, over 1 eV above another's."}], "at_the_boundary": [{"defect": "Ir on a site", "searched": {"PET-MAD": {"starts": 21, "forms": 5}, "r²SCAN": {"forms": 3}}, "forms": [{"form": "A", "Ir": {"height_A": 0.0, "neighbours_A": {"Cu": [2.56, 2.57, 2.58, 2.58, 2.59, 2.59, 2.59, 2.59, 2.62, 2.62, 2.63, 2.63]}, "next_atom_beyond_those_A": 3.59, "Voronoi_volume_A3": 12.5, "from_the_nearest_Cu_site_A": 0.04, "Bader_charge_e": -0.66}, "over_the_lowest_form_eV": {"r²SCAN": 0.0}}, {"form": "B", "Ir": {"height_A": 2.2, "neighbours_A": {"Cu": [2.53, 2.55, 2.55, 2.56, 2.56, 2.57, 2.57, 2.58, 2.58, 2.58, 2.59, 2.59]}, "next_atom_beyond_those_A": 3.55, "Voronoi_volume_A3": 12.0, "from_the_nearest_Cu_site_A": 0.02, "Bader_charge_e": -0.69}, "over_the_lowest_form_eV": {"r²SCAN": 0.07}}, {"form": "C", "Ir": {"height_A": 4.36, "neighbours_A": {"Cu": [2.55, 2.55, 2.56, 2.56, 2.56, 2.56, 2.57, 2.57, 2.57, 2.57, 2.57, 2.57]}, "next_atom_beyond_those_A": 3.53, "Voronoi_volume_A3": 11.9, "from_the_nearest_Cu_site_A": 0.02, "Bader_charge_e": -0.68}, "over_the_lowest_form_eV": {"r²SCAN": 0.09}}], "lowest_form_over_the_lowest_state_of_Ir_here_eV": {"r²SCAN": 0.0, "PBEsol": 0.0, "RPBE": 0.0}}, {"defect": "Ir in place of Cu, with one Cu vacancy", "searched": {"PET-MAD": {"starts": 142, "forms": 112, "paths": 133}, "r²SCAN": {"forms": 12, "paths": 6}}, "forms": [{"form": "A", "Ir": {"height_A": 0.0, "neighbours_A": {"Cu": [2.55, 2.57, 2.57, 2.57, 2.58, 2.58, 2.58, 2.59, 2.61, 2.61, 2.64, 2.64]}, "next_atom_beyond_those_A": 3.51, "Voronoi_volume_A3": 12.5, "from_the_nearest_Cu_site_A": 0.05, "Bader_charge_e": -0.68}, "emptiest_Cu_site_before_it_was_emptied": {"height_A": 1.19, "neighbours_A": {"Cu": [2.39, 2.49, 2.51, 2.51, 2.51, 2.51, 2.53, 2.53, 2.57, 2.59, 2.59]}, "next_atom_beyond_those_A": 3.48, "Voronoi_volume_A3": 11.8}, "nearest_atom_to_that_site_now_A": 2.2, "Ir_to_that_A": 3.56, "over_the_lowest_form_eV": {"r²SCAN": 0.0}}, {"form": "B", "Ir": {"height_A": 0.01, "neighbours_A": {"Cu": [2.56, 2.57, 2.58, 2.58, 2.59, 2.59, 2.59, 2.6, 2.61, 2.62, 2.62, 2.62]}, "next_atom_beyond_those_A": 3.58, "Voronoi_volume_A3": 12.5, "from_the_nearest_Cu_site_A": 0.04, "Bader_charge_e": -0.66}, "emptiest_Cu_site_before_it_was_emptied": {"height_A": 1.19, "neighbours_A": {"Cu": [2.39, 2.49, 2.51, 2.51, 2.51, 2.51, 2.53, 2.53, 2.57, 2.59, 2.59]}, "next_atom_beyond_those_A": 3.48, "Voronoi_volume_A3": 11.8}, "nearest_atom_to_that_site_now_A": 2.21, "Ir_to_that_A": 4.39, "over_the_lowest_form_eV": {"r²SCAN": 0.01}}, {"form": "C", "Ir": {"height_A": 2.19, "neighbours_A": {"Cu": [2.53, 2.54, 2.55, 2.55, 2.56, 2.57, 2.57, 2.57, 2.57, 2.58, 2.58, 2.59]}, "next_atom_beyond_those_A": 3.56, "Voronoi_volume_A3": 11.9, "from_the_nearest_Cu_site_A": 0.04, "Bader_charge_e": -0.7}, "emptiest_Cu_site_before_it_was_emptied": {"height_A": 1.19, "neighbours_A": {"Cu": [2.39, 2.49, 2.51, 2.51, 2.51, 2.51, 2.53, 2.53, 2.57, 2.59, 2.59]}, "next_atom_beyond_those_A": 3.48, "Voronoi_volume_A3": 11.8}, "nearest_atom_to_that_site_now_A": 2.23, "Ir_to_that_A": 3.53, "over_the_lowest_form_eV": {"r²SCAN": 0.06}}, {"form": "D", "Ir": {"height_A": 2.18, "neighbours_A": {"Cu": [2.51, 2.52, 2.54, 2.55, 2.55, 2.57, 2.57, 2.58, 2.58, 2.59, 2.59]}, "next_atom_beyond_those_A": 3.54, "Voronoi_volume_A3": 12.8, "from_the_nearest_Cu_site_A": 0.05, "Bader_charge_e": -0.66}, "emptiest_Cu_site_before_it_was_emptied": {"height_A": 1.19, "neighbours_A": {"Cu": [2.39, 2.49, 2.51, 2.51, 2.51, 2.51, 2.53, 2.53, 2.57, 2.59, 2.59]}, "next_atom_beyond_those_A": 3.48, "Voronoi_volume_A3": 11.8}, "nearest_atom_to_that_site_now_A": 2.21, "Ir_to_that_A": 2.47, "over_the_lowest_form_eV": {"r²SCAN": 0.19}}, {"form": "E", "Ir": {"height_A": 1.18, "neighbours_A": {"Cu": [2.44, 2.5, 2.5, 2.53, 2.56, 2.57, 2.58, 2.59, 2.59, 2.64]}, "next_atom_beyond_those_A": 3.26, "Voronoi_volume_A3": 13.3, "from_the_nearest_Cu_site_A": 0.09, "Bader_charge_e": -0.63}, "emptiest_Cu_site_before_it_was_emptied": {"height_A": 1.19, "neighbours_A": {"Cu": [2.39, 2.49, 2.51, 2.51, 2.51, 2.51, 2.53, 2.53, 2.57, 2.59, 2.59]}, "next_atom_beyond_those_A": 3.48, "Voronoi_volume_A3": 11.8}, "nearest_atom_to_that_site_now_A": 2.17, "Ir_to_that_A": 2.44, "over_the_lowest_form_eV": {"r²SCAN": 0.3}}, {"form": "F", "Ir": {"height_A": 1.19, "neighbours_A": {"Cu": [2.46, 2.51, 2.51, 2.52, 2.54, 2.55, 2.57, 2.61, 2.62, 2.65]}, "next_atom_beyond_those_A": 3.38, "Voronoi_volume_A3": 13.4, "from_the_nearest_Cu_site_A": 0.09, "Bader_charge_e": -0.62}, "emptiest_Cu_site_before_it_was_emptied": {"height_A": 2.2, "neighbours_A": {"Cu": [2.49, 2.51, 2.51, 2.53, 2.53, 2.54, 2.54, 2.54, 2.54, 2.55, 2.57, 2.57]}, "next_atom_beyond_those_A": 3.55, "Voronoi_volume_A3": 11.5}, "nearest_atom_to_that_site_now_A": 2.41, "Ir_to_that_A": 2.43, "over_the_lowest_form_eV": {"r²SCAN": 0.47}}], "lowest_form_over_the_lowest_state_of_Ir_here_eV": {"r²SCAN": 0.95, "PBEsol": 1.06, "RPBE": 0.81}, "main_hops": [{"hop": 1, "between_forms": ["E", "E"], "atoms_that_move_A": [["Ir", 2.36]], "Ir_at_the_top": {"height_A": 0.99, "neighbours_A": {"Cu": [2.43, 2.46, 2.46, 2.49, 2.49, 2.66, 2.67, 2.75, 2.75]}, "next_atom_beyond_those_A": 3.35, "Voronoi_volume_A3": 14.4, "Bader_charge_e": -0.58}, "top_over_its_two_ends_eV": {"r²SCAN": [0.47, 0.47]}, "top_over_the_lowest_form_eV": {"r²SCAN": 0.77}}, {"hop": 2, "between_forms": ["F", "D"], "atoms_that_move_A": [["Ir", 2.39]], "Ir_at_the_top": {"height_A": 1.61, "neighbours_A": {"Cu": [2.43, 2.43, 2.44, 2.45, 2.61, 2.75, 2.77, 2.86]}, "next_atom_beyond_those_A": 3.09, "Voronoi_volume_A3": 14.7, "Bader_charge_e": -0.55}, "top_over_its_two_ends_eV": {"r²SCAN": [0.86, 1.15]}, "top_over_the_lowest_form_eV": {"r²SCAN": 1.34}}], "lowest_route_along_[1-10]": {"hops_in_a_repeat": 5, "repeat_A": {"[1-10]": 2.53, "[33-2]": 0.0}, "highest_hop": 1, "migration_barrier_eV": {"r²SCAN": 0.77, "PBEsol": 0.76, "RPBE": 0.72}}, "lowest_route_along_[33-2]": {"hops_in_a_repeat": 7, "repeat_A": {"[1-10]": 1.26, "[33-2]": 4.19}, "highest_hop": 2, "migration_barrier_eV": {"r²SCAN": 1.34, "PBEsol": 1.31, "RPBE": 1.23}}}, {"defect": "Ir as an interstitial, or on a site beside an interstitial Cu atom", "not_calculated": "The learned potential put this defect's forms, and any routes that it found, over 1 eV above another's."}], "result": {"in the perfect crystal": {"carried_in_r²SCAN_by": "Ir in place of Cu, with one Cu vacancy", "activation_energy_eV": {"r²SCAN": 2.64, "PBEsol": 2.73, "RPBE": 2.36}}, "along [1-10]": {"carried_in_r²SCAN_by": "Ir in place of Cu, with one Cu vacancy", "activation_energy_eV": {"r²SCAN": 1.72, "PBEsol": 1.81, "RPBE": 1.53}}, "along [33-2]": {"carried_in_r²SCAN_by": "Ir in place of Cu, with one Cu vacancy", "activation_energy_eV": {"r²SCAN": 2.29, "PBEsol": 2.37, "RPBE": 2.04}}, "segregation_energy_eV_negative_if_bound": {"r²SCAN": -0.04, "PBEsol": -0.04, "RPBE": 0.01}, "easiest_top_over_the_lowest_state_in_the_perfect_crystal_eV": {"r²SCAN": 1.68, "PBEsol": 1.77, "RPBE": 1.54}, "easiest_direction_less_the_perfect_crystal_eV": {"r²SCAN": -0.91, "PBEsol": -0.91, "RPBE": -0.83}, "agreement": "The methods agree on the sign. In r²SCAN, PBEsol and RPBE the activation energy is lower along the boundary. They span 0.08 eV, or 9% of the largest.", "with_the_segregation_energy_counted": {"about": "That difference plus the segregation energy is the change in the activation energy of the flux of Ir, while it's dilute and in equilibrium with the perfect crystal. A strongly bound one soon fills its sites, and then gains less.", "easiest_direction_less_the_perfect_crystal_eV": {"r²SCAN": -0.96, "PBEsol": -0.95, "RPBE": -0.82}, "agreement": "The methods agree on the sign. In r²SCAN, PBEsol and RPBE that flux has a lower activation energy along the boundary. They span 0.14 eV, or 15% of the largest."}, "log10_rates": {"about": "The common logarithm of (kT/h) exp(−E/kT), per second, with that activation energy as E. The prefactor is assumed, and entropies and correlation are left out, so it may be off by a few powers of ten.", "at_100_C": {"easiest direction": {"r²SCAN": -10.3, "PBEsol": -11.6, "RPBE": -7.8, "spread": 3.8}, "perfect crystal": {"r²SCAN": -22.8, "PBEsol": -24.0, "RPBE": -19.0, "spread": 5.0}}, "at_400_C": {"easiest direction": {"r²SCAN": 0.3, "PBEsol": -0.4, "RPBE": 1.7, "spread": 2.1}, "perfect crystal": {"r²SCAN": -6.6, "PBEsol": -7.3, "RPBE": -4.5, "spread": 2.8}}}}, "structures": {"of": "Ir in place of Cu, with one Cu vacancy, at the boundary, relaxed in r²SCAN", "cell_A": [[5.0567, -8.3857, 0.0], [5.0567, 8.3857, 0.0], [0.0, 0.0, 24.0057]], "boundary_at_z_A": 12.0, "symbols": "Cu Cu Cu Cu Cu Cu Cu Cu Cu Cu Cu Cu Cu Cu Cu Cu Cu Cu Cu Cu Cu Cu Cu Cu Cu Cu Cu Cu Cu Cu Cu Cu Cu Cu Cu Cu Cu Cu Cu Cu Cu Cu Cu Cu Cu Cu Cu Cu Cu Cu Cu Cu Cu Cu Cu Cu Cu Cu Cu Cu Cu Cu Cu Cu Cu Cu Cu Cu Cu Cu Cu Cu Cu Cu Cu Cu Cu Cu Cu Cu Cu Cu Cu Cu Cu Cu Cu Cu Cu Cu Cu Cu Cu Cu Cu Cu Cu Cu Cu Cu Cu Cu Cu Cu Cu Cu Cu Cu Cu Cu Cu Cu Cu Cu Cu Cu Cu Cu Cu Cu Cu Cu Cu Cu Cu Cu Cu Cu Cu Cu Cu Cu Cu Cu Cu Cu Cu Cu Cu Cu Cu Cu Cu Cu Cu Cu Cu Cu Cu Cu Cu Cu Cu Cu Cu Cu Cu Cu Cu Cu Cu Cu Cu Cu Cu Cu Cu Cu Cu Cu Cu Cu Cu Cu Ir", "lowest_form_A": [[3.16, 2.12, 0.0], [1.9, 0.2, 1.2], [1.9, 0.2, 22.81], [5.69, 2.12, 0.0], [4.42, 0.2, 1.2], [4.42, 0.2, 22.81], [6.95, 6.31, 0.0], [5.69, 4.39, 1.2], [5.69, 4.39, 22.81], [6.95, -2.08, 0.0], [5.69, -4.0, 1.2], [5.69, -4.0, 22.81], [8.22, 2.12, 0.0], [6.95, 0.2, 1.2], [6.95, 0.2, 22.81], [9.48, 6.31, 0.0], [8.22, 4.39, 1.2], [8.22, 4.39, 22.81], [9.48, -2.08, 0.0], [8.22, -4.0, 1.2], [8.22, -4.0, 22.81], [10.75, 2.12, 0.0], [9.48, 0.2, 1.2], [9.48, 0.2, 22.81], [1.9, 2.47, 2.2], [0.63, 0.57, 3.33], [3.17, 2.85, 4.37], [1.91, 0.95, 5.47], [1.91, 3.23, 6.53], [0.65, 1.33, 7.63], [3.18, 3.6, 8.67], [1.95, 1.68, 9.79], [1.93, 3.99, 10.79], [1.93, 4.0, 13.2], [1.94, 1.69, 14.21], [3.18, 3.61, 15.33], [0.65, 1.33, 16.38], [1.91, 3.23, 17.47], [1.91, 0.95, 18.53], [3.17, 2.85, 19.63], [0.63, 0.57, 20.68], [1.9, 2.47, 21.8], [4.43, 2.47, 2.2], [3.16, 0.57, 3.33], [5.7, 2.85, 4.37], [4.43, 0.95, 5.47], [4.44, 3.23, 6.52], [3.18, 1.33, 7.63], [5.71, 3.61, 8.67], [4.43, 1.69, 9.81], [4.46, 3.99, 10.8], [3.22, 2.11, 11.98], [4.46, 4.0, 13.2], [4.44, 1.7, 14.18], [5.7, 3.61, 15.33], [3.18, 1.34, 16.38], [4.44, 3.23, 17.48], [4.43, 0.95, 18.53], [5.7, 2.85, 19.63], [3.16, 0.57, 20.68], [4.43, 2.47, 21.8], [5.69, 6.66, 2.21], [4.43, 4.76, 3.33], [6.96, 7.04, 4.38], [5.7, 5.14, 5.48], [5.7, 7.42, 6.53], [4.44, 5.52, 7.63], [6.99, 7.81, 8.69], [5.72, 5.91, 9.8], [5.77, 8.15, 10.8], [4.45, 6.26, 11.99], [5.71, 8.15, 13.2], [5.7, 5.9, 14.21], [6.98, 7.81, 15.3], [4.44, 5.52, 16.38], [5.71, 7.43, 17.47], [5.7, 5.14, 18.53], [6.96, 7.04, 19.63], [4.43, 4.76, 20.68], [5.69, 6.66, 21.8], [5.69, -1.72, 2.21], [4.43, -3.62, 3.33], [6.96, -1.34, 4.38], [5.69, -3.24, 5.48], [5.7, -0.96, 6.54], [4.43, -2.85, 7.65], [6.96, -0.58, 8.69], [5.7, -2.47, 9.8], [5.66, -0.2, 10.81], [4.45, -2.13, 12.0], [5.71, -0.21, 13.19], [5.71, -2.48, 14.2], [6.97, -0.58, 15.33], [4.44, -2.85, 16.36], [5.69, -0.96, 17.46], [5.7, -3.24, 18.53], [6.96, -1.34, 19.63], [4.43, -3.62, 20.68], [5.69, -1.72, 21.8], [6.96, 2.47, 2.2], [5.69, 0.57, 3.33], [8.22, 2.85, 4.38], [6.96, 0.95, 5.48], [6.96, 3.23, 6.54], [5.7, 1.32, 7.64], [8.23, 3.62, 8.68], [6.96, 1.71, 9.8], [6.97, 4.0, 10.8], [5.71, 2.07, 12.0], [6.97, 3.99, 13.2], [6.97, 1.71, 14.21], [8.23, 3.62, 15.33], [5.7, 1.33, 16.37], [6.96, 3.23, 17.47], [6.96, 0.95, 18.53], [8.22, 2.85, 19.63], [5.69, 0.57, 20.68], [6.96, 2.47, 21.8], [8.22, 6.66, 2.21], [6.96, 4.76, 3.33], [9.49, 7.04, 4.38], [8.23, 5.14, 5.48], [8.23, 7.43, 6.54], [6.97, 5.53, 7.64], [9.48, 7.82, 8.71], [8.23, 5.96, 9.83], [6.97, 6.23, 12.0], [8.24, 8.2, 13.01], [8.23, 5.93, 14.17], [9.48, 7.82, 15.28], [6.97, 5.53, 16.36], [8.23, 7.43, 17.46], [8.23, 5.14, 18.52], [9.49, 7.04, 19.62], [6.96, 4.76, 20.68], [8.22, 6.66, 21.8], [8.22, -1.72, 2.21], [6.95, -3.62, 3.33], [9.49, -1.34, 4.38], [8.22, -3.24, 5.47], [8.23, -0.96, 6.54], [6.97, -2.87, 7.64], [9.51, -0.58, 8.68], [8.24, -2.48, 9.8], [8.24, -0.2, 10.81], [6.98, -2.11, 12.0], [8.24, -0.2, 13.2], [8.24, -2.48, 14.2], [9.5, -0.58, 15.34], [6.97, -2.86, 16.37], [8.23, -0.96, 17.47], [8.22, -3.24, 18.53], [9.49, -1.34, 19.63], [6.96, -3.62, 20.68], [8.22, -1.72, 21.8], [9.48, 2.47, 2.2], [8.22, 0.57, 3.33], [10.75, 2.85, 4.38], [9.49, 0.95, 5.48], [9.49, 3.23, 6.54], [8.23, 1.33, 7.64], [10.76, 3.61, 8.68], [9.5, 1.7, 9.79], [9.49, 4.0, 10.8], [8.21, 2.08, 12.0], [9.49, 4.0, 13.21], [9.5, 1.7, 14.23], [10.77, 3.61, 15.33], [8.23, 1.34, 16.38], [9.49, 3.24, 17.47], [9.49, 0.95, 18.53], [10.75, 2.85, 19.63], [8.22, 0.57, 20.68], [9.48, 2.47, 21.8], [0.67, 2.04, 12.0]], "top_of_the_easiest_route_A": [[3.16, 2.12, 0.0], [1.9, 0.2, 1.2], [1.9, 0.2, 22.81], [5.69, 2.12, 0.0], [4.42, 0.2, 1.2], [4.42, 0.2, 22.81], [6.95, 6.31, 0.0], [5.69, 4.39, 1.2], [5.69, 4.39, 22.81], [6.95, -2.08, 0.0], [5.69, -4.0, 1.2], [5.69, -4.0, 22.81], [8.22, 2.12, 0.0], [6.95, 0.2, 1.2], [6.95, 0.2, 22.81], [9.48, 6.31, 0.0], [8.22, 4.39, 1.2], [8.22, 4.39, 22.81], [9.48, -2.08, 0.0], [8.22, -4.0, 1.2], [8.22, -4.0, 22.81], [10.75, 2.12, 0.0], [9.48, 0.2, 1.2], [9.48, 0.2, 22.81], [1.9, 2.48, 2.2], [0.64, 0.58, 3.33], [3.17, 2.86, 4.36], [1.91, 0.98, 5.48], [1.9, 3.26, 6.5], [0.67, 1.38, 7.65], [3.18, 3.68, 8.58], [1.94, 1.84, 9.88], [0.64, 2.04, 12.01], [1.87, 3.91, 13.12], [1.9, 1.65, 14.23], [3.18, 3.57, 15.28], [0.64, 1.29, 16.38], [1.91, 3.2, 17.45], [1.9, 0.92, 18.53], [3.17, 2.83, 19.62], [0.64, 0.56, 20.68], [1.9, 2.46, 21.8], [4.43, 2.48, 2.2], [3.16, 0.58, 3.32], [5.7, 2.87, 4.37], [4.43, 0.97, 5.48], [4.44, 3.26, 6.5], [3.17, 1.37, 7.66], [5.67, 3.65, 8.71], [4.41, 1.84, 9.88], [3.18, 1.84, 12.14], [4.49, 3.91, 13.12], [4.46, 1.65, 14.23], [5.7, 3.58, 15.31], [3.18, 1.29, 16.38], [4.43, 3.2, 17.45], [4.43, 0.92, 18.53], [5.69, 2.83, 19.62], [3.16, 0.55, 20.68], [4.42, 2.46, 21.8], [5.69, 6.67, 2.2], [4.43, 4.77, 3.32], [6.96, 7.06, 4.37], [5.71, 5.17, 5.46], [5.71, 7.46, 6.52], [4.46, 5.57, 7.59], [6.97, 7.84, 8.69], [5.68, 5.9, 9.79], [5.71, 8.19, 10.79], [4.44, 6.18, 11.94], [5.7, 8.13, 13.18], [5.7, 5.85, 14.18], [6.96, 7.76, 15.34], [4.43, 5.49, 16.35], [5.69, 7.39, 17.47], [5.69, 5.12, 18.52], [6.96, 7.02, 19.63], [4.43, 4.75, 20.68], [5.69, 6.66, 21.8], [5.69, -1.72, 2.2], [4.42, -3.61, 3.33], [6.96, -1.32, 4.37], [5.69, -3.22, 5.46], [5.69, -0.93, 6.52], [4.44, -2.84, 7.64], [6.95, -0.52, 8.64], [5.73, -2.48, 9.79], [5.7, -0.2, 10.8], [4.45, -2.15, 12.0], [5.72, -0.26, 13.18], [5.72, -2.53, 14.18], [6.98, -0.63, 15.31], [4.44, -2.9, 16.37], [5.71, -0.99, 17.47], [5.7, -3.27, 18.52], [6.96, -1.36, 19.63], [4.43, -3.64, 20.68], [5.69, -1.73, 21.8], [6.96, 2.48, 2.2], [5.69, 0.58, 3.33], [8.22, 2.87, 4.39], [6.96, 0.98, 5.48], [6.96, 3.26, 6.55], [5.68, 1.38, 7.65], [8.23, 3.64, 8.7], [6.95, 1.74, 9.8], [6.91, 3.99, 10.82], [5.72, 2.04, 12.01], [6.99, 3.95, 13.2], [6.98, 1.66, 14.19], [8.24, 3.56, 15.34], [5.71, 1.29, 16.38], [6.96, 3.2, 17.47], [6.96, 0.92, 18.53], [8.22, 2.83, 19.63], [5.69, 0.56, 20.68], [6.95, 2.47, 21.8], [8.22, 6.67, 2.2], [6.96, 4.77, 3.33], [9.48, 7.06, 4.37], [8.22, 5.17, 5.48], [8.23, 7.45, 6.54], [6.96, 5.55, 7.64], [9.49, 7.84, 8.69], [8.23, 5.9, 9.81], [8.23, 8.17, 10.81], [6.97, 6.24, 12.0], [8.24, 8.07, 13.24], [8.24, 5.84, 14.22], [9.51, 7.76, 15.34], [6.96, 5.48, 16.37], [8.23, 7.39, 17.47], [8.23, 5.11, 18.53], [9.49, 7.02, 19.63], [6.96, 4.75, 20.68], [8.22, 6.66, 21.8], [8.22, -1.71, 2.2], [6.95, -3.61, 3.32], [9.49, -1.32, 4.37], [8.23, -3.22, 5.45], [8.23, -0.92, 6.52], [6.95, -2.82, 7.59], [9.51, -0.52, 8.64], [8.23, -2.34, 9.67], [8.23, -0.18, 10.79], [6.98, -2.2, 11.94], [8.24, -0.26, 13.18], [8.24, -2.55, 14.16], [9.49, -0.63, 15.31], [6.97, -2.9, 16.35], [8.23, -0.99, 17.47], [8.22, -3.27, 18.52], [9.49, -1.36, 19.63], [6.96, -3.64, 20.68], [8.22, -1.73, 21.8], [9.48, 2.48, 2.2], [8.22, 0.58, 3.33], [10.74, 2.87, 4.37], [9.5, 0.98, 5.48], [9.5, 3.27, 6.55], [8.23, 1.38, 7.63], [10.79, 3.65, 8.71], [9.52, 1.74, 9.8], [9.54, 3.99, 10.82], [8.24, 2.07, 11.99], [9.49, 3.95, 13.2], [9.49, 1.67, 14.2], [10.77, 3.57, 15.31], [8.23, 1.29, 16.37], [9.5, 3.2, 17.47], [9.49, 0.92, 18.53], [10.76, 2.83, 19.62], [8.22, 0.56, 20.68], [9.48, 2.47, 21.8], [3.19, 4.03, 11.01]]}, "run_times": ["search for forms and paths on the learned potential PET-MAD, 13 runs (107 to 176 atoms): 1 to 4,444 s each on 8 vCPUs (AMD EPYC, AMD EPYC 9755, Intel Xeon).", "search for forms and paths on the learned potential PET-MAD, 2 runs (175 to 177 atoms): 1,528 to 10,026 s each on 16 vCPUs (AMD EPYC 9755).", "force constants on the learned potential PET-MAD, from which DFT's optimiser starts, 9 runs (175 to 176 atoms): 57 to 379 s each on 8 vCPUs (AMD EPYC 9755).", "r²SCAN relaxations of forms, paths and saddles in the DFT code, 9 runs (175 to 176 atoms): 11 to 74 s each on one H100.", "r²SCAN single point, with a search for lower electronic states, in the DFT code, 18 runs (107 to 176 atoms): 41 to 83 s each on one H100.", "PBEsol stresses of the perfect crystal, for its lattice, in the DFT code (1 atoms): 4 s on 16 vCPUs (AMD EPYC).", "PBEsol single point, with a search for lower electronic states, in the DFT code, 5 runs (175 to 176 atoms): 27 to 35 s each on one H100.", "RPBE stresses of the perfect crystal, for its lattice, in the DFT code (1 atoms): 5 s on 16 vCPUs (AMD EPYC).", "RPBE single point, with a search for lower electronic states, in the DFT code, 5 runs (175 to 176 atoms): 28 to 31 s each on one H100.", "PBEsol single point, with a search for lower electronic states, in the DFT code (176 atoms): 521 s on 16 vCPUs (AMD EPYC).", "RPBE single point, with a search for lower electronic states, in the DFT code (176 atoms): 469 s on 16 vCPUs (AMD EPYC).", "r²SCAN relaxations of forms, paths and saddles in the DFT code, 7 runs (107 to 108 atoms): 283 to 563 s each on 8 vCPUs (AMD EPYC 9755).", "PBEsol single point, with a search for lower electronic states, in the DFT code, 5 runs (107 to 108 atoms): 311 to 838 s each on 8 vCPUs (AMD EPYC, AMD EPYC 9755).", "RPBE single point, with a search for lower electronic states, in the DFT code, 5 runs (107 to 108 atoms): 339 to 964 s each on 8 vCPUs (AMD EPYC, AMD EPYC 9755).", "r²SCAN single point, with a search for lower electronic states, in the DFT code (108 atoms): 474 s on 16 vCPUs (AMD EPYC)."]}